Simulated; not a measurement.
{"material": "amorphous SiO₂/largely crystalline HfO₂ with an oxide layer of 75% Ti and 25% Yb", "family": "dipole layers between amorphous silica and largely crystalline hafnia", "design": {"dopant": "Ti", "codopant": "Yb", "share": 25}, "added_cations_1e14_per_cm2": {"Ti": 5.44, "Yb": 1.81}, "method": "Learned potentials made this structure. NEP89 quenched the two films, and PET-MAD relaxed them, and then, with every mass set to 25 u, melted the middle of the stack at 5000 K, held it at 3200 K for 4.5 ps, cooled it to 1400 K in 9 ps and then to 100 K, and relaxed it. r²SCAN in VASP at 420 eV (PAW, Γ point, dipole correction) then relaxed it for up to 12 steps, towards 0.12 eV/Å. Atoms tagged 0 stayed where the potentials put them, and those tagged 2 moved as one body. A threshold shift is the vacuum step of a blank, which is the same stack with a layer of HfO₂, less this stack's. The learned potential is poor for open 4f shells, so it melted Lu in place of Yb, and only the DFT relaxation tells the two apart. There Yb is trivalent, with its 4f electrons held in the core, so their levels are left out of the gap. Our DFT code has no PAW file of Eu, Gd or Yb with 4f in the core, so VASP calculated these cells. The undoped ones are our DFT code's.", "check_against_measurements": "This method missed its check: for six elements, differences between mean shifts were 0.32 V off, where 0.25 was allowed and predicting no change gives 0.44. That supports a large change's direction, and not its size. The other quantities are unchecked. Measured with Ti alone, in other stacks: about +0.25 V for 1 nm of its oxide (Maeng et al., Applied Physics Letters 96, 082905, 2010). No measured shift was compared for Yb.", "limits": "There is no silicon channel, gate metal or fixed charge, and the layer was put at the interface by hand. The potentials have no explicit long-range electrostatics. PET-MAD's energies favour large dipoles more than r²SCAN's do, so it probably exaggerates differences between layers. The slab's free faces can set its gap. The melt's height is fixed by an assumed volume for each oxide, which the added thickness mostly repeats.", "note": "This is one small glass. Its step scatters from glass to glass by 0.6 to 1.2 V, depending on the layer, so only the mean of many is a prediction. A state's shares are of its weight inside VASP's PAW spheres, and another division would give other shares.", "zero_of_the_shifts": "The blank only adds HfO₂ to HfO₂, which should shift nothing, yet its vacuum step lies 0.26 ± 0.05 V from that of the stack with no layer, for an unknown cause. So the zero of these shifts is unsure by about that much, and those from the blank were mostly more negative than the measured ones. This layer's mean shift is negative from the blank and positive from the stack with no layer, so the calculation doesn't show which way it moves a threshold.", "threshold_shift_of_all_cells_V": {"mean": -0.087, "standard_error": 0.07, "cells": 126, "mean_from_the_stack_with_no_layer": 0.182}, "r2SCAN": {"vacuum_step_hafnia_less_silica_eV": -1.131, "slab_gap_eV": 2.673, "highest_filled_state_shares": {"O": 0.95, "Si": 0.0, "Hf": 0.05, "Yb": 0.0, "Ti": 0.0}, "lowest_empty_state_shares": {"O": 0.07, "Si": 0.0, "Hf": 0.02, "Yb": 0.01, "Ti": 0.9}, "threshold_shift_V": -0.284, "largest_force_left_eV_per_angstrom": 0.826, "dopants": {"Ti": {"effective_coordination_number": 4.43, "oxygen_bond_angstrom": 1.883, "share_of_its_oxygens_on_Si": 0.32, "share_of_its_oxygens_on_Hf": 0.64}, "Yb": {"effective_coordination_number": 5.35, "oxygen_bond_angstrom": 2.213, "share_of_its_oxygens_on_Si": 0.6, "share_of_its_oxygens_on_Hf": 0.4}}, "Si_O_Si_bridges": 41, "oxygens_on_one_Si": 14, "O_O_bonds": 0}, "structure_from_the_learned_potentials": {"cell_angstrom": [10.5, 10.5, 29.0], "elements": "O O O O O Si Si O Si Si Si O Si Si O O O Si O Si Si O O Si Si Si O O O O O Si O O O O O O O O Si O O O Si O O O O O O O O Si O O O Si Si O Si Si Si O Si O Si O O O O O Hf O O O Hf O Hf O O O O O O O Hf O O O Hf Hf O O O O Hf O O O O O O Hf Hf O Hf O Hf O O Hf O O Hf Hf O O Hf O Hf O Hf O Hf O Hf O O Hf O Hf O O Hf O O O O O O O Hf Hf O O Yb Ti Yb O O O O O O Ti O Ti Ti O O O O O O Ti Ti", "tags": "10101100000011110010110100110001001100111010000101011100101101001011011021122222121211221221222121211111111222211122211221121112221212122121121111111111111111111111111", "positions_angstrom": [[10.275, 7.891, 11.324], [6.463, 9.793, 5.291], [2.683, 4.192, 12.842], [7.145, 3.904, 5.672], [4.864, 5.28, 11.938], [9.316, 0.78, 9.026], [5.062, 9.721, 6.129], [4.737, 3.018, 6.215], [2.286, 0.317, 6.209], [1.471, 7.931, 7.478], [6.609, 5.971, 8.564], [3.157, 4.156, 7.945], [8.729, 4.485, 12.078], [9.852, 7.292, 12.781], [1.232, 8.241, 9.108], [8.244, 7.304, 17.641], [5.326, 6.929, 8.19], [5.747, 4.28, 6.407], [8.877, 6.036, 12.465], [3.699, 2.698, 7.405], [0.494, 8.982, 10.377], [4.375, 3.036, 11.081], [3.79, 0.089, 5.573], [3.599, 4.38, 11.537], [8.681, 3.822, 6.24], [6.807, 9.943, 8.559], [9.828, 9.967, 9.802], [3.053, 9.491, 13.411], [4.597, 8.189, 6.02], [6.177, 4.528, 7.958], [0.676, 4.201, 8.584], [3.844, 1.882, 10.086], [8.748, 3.639, 7.86], [8.982, 10.395, 5.352], [7.23, 3.97, 12.626], [6.643, 6.146, 10.184], [1.889, 9.407, 6.921], [8.011, 6.479, 7.844], [9.822, 2.123, 9.76], [7.693, 0.788, 8.891], [2.137, 3.952, 9.198], [4.516, 2.015, 8.624], [9.789, 3.604, 12.942], [9.978, 0.842, 7.568], [9.97, 1.032, 5.952], [5.452, 10.163, 7.668], [8.366, 7.775, 5.529], [2.295, 2.409, 9.812], [2.732, 6.909, 7.226], [1.417, 9.902, 11.379], [0.962, 0.732, 5.345], [4.278, 0.453, 10.736], [0.558, 9.966, 13.985], [1.746, 10.296, 12.936], [9.45, 2.54, 5.593], [2.49, 1.681, 7.082], [4.538, 7.753, 11.329], [7.912, 9.303, 5.87], [5.812, 0.017, 11.163], [6.39, 9.474, 10.039], [9.066, 6.73, 6.584], [5.681, 6.618, 11.412], [4.341, 6.862, 6.88], [4.889, 5.607, 5.975], [10.037, 3.553, 14.566], [9.337, 5.275, 5.902], [9.702, 3.631, 9.179], [6.394, 6.987, 12.831], [0.046, 7.358, 6.914], [2.641, 4.965, 10.363], [9.058, 4.405, 10.463], [7.828, 9.237, 7.504], [9.624, 9.364, 22.169], [4.048, 6.729, 14.252], [7.7, 4.166, 17.938], [0.236, 0.614, 21.889], [6.955, 7.613, 23.26], [5.804, 2.363, 23.699], [4.364, 2.362, 22.179], [2.996, 9.355, 23.641], [2.287, 5.89, 16.675], [0.552, 5.864, 23.705], [10.112, 5.27, 17.584], [5.804, 5.867, 23.699], [4.185, 5.733, 20.025], [4.379, 2.494, 20.07], [6.956, 4.114, 23.265], [2.994, 5.858, 23.653], [9.133, 4.773, 15.235], [0.237, 4.112, 21.892], [9.621, 2.364, 22.172], [10.312, 9.545, 15.739], [2.959, 0.612, 21.694], [5.484, 4.112, 21.883], [2.995, 2.354, 23.658], [9.616, 2.388, 20.007], [9.622, 5.864, 22.168], [4.811, 4.006, 18.087], [0.552, 2.361, 23.709], [4.978, 7.778, 17.786], [8.842, 1.148, 17.634], [7.344, 0.887, 14.034], [2.043, 7.858, 18.678], [8.471, 0.684, 19.472], [4.889, 2.987, 16.338], [6.808, 6.272, 15.945], [4.586, 8.327, 13.288], [5.486, 7.61, 21.874], [4.367, 5.86, 22.178], [2.962, 7.6, 21.693], [8.243, 2.367, 23.637], [8.263, 7.372, 19.657], [1.518, 5.253, 19.402], [9.175, 9.296, 19.979], [1.704, 7.609, 23.278], [1.702, 4.109, 23.285], [8.212, 4.114, 21.68], [8.208, 9.809, 15.778], [6.6, 8.278, 16.895], [8.212, 0.618, 21.68], [6.953, 0.614, 23.262], [9.531, 5.906, 20.049], [3.806, 7.675, 19.386], [8.243, 9.364, 23.63], [6.381, 4.082, 19.498], [6.824, 9.763, 18.561], [10.377, 4.168, 19.228], [2.959, 4.101, 21.701], [0.553, 9.361, 23.706], [4.369, 9.36, 22.171], [1.629, 2.872, 18.538], [1.704, 0.61, 23.28], [4.488, 9.436, 20.046], [0.24, 7.614, 21.884], [5.274, 0.617, 19.073], [5.804, 9.364, 23.692], [8.244, 5.867, 23.632], [4.719, 2.21, 13.627], [8.214, 7.611, 21.677], [0.881, 0.209, 16.879], [6.821, 1.942, 19.602], [5.482, 0.614, 21.877], [3.14, 4.045, 19.515], [7.77, 1.506, 16.043], [6.611, 3.197, 15.269], [0.62, 6.856, 13.65], [5.824, 5.383, 14.228], [2.091, 1.409, 17.415], [2.175, 5.745, 14.563], [6.597, 1.401, 11.488], [6.036, 9.705, 12.563], [3.063, 2.046, 15.93], [1.157, 3.692, 14.801], [6.815, 5.988, 19.778], [0.283, 7.832, 16.474], [8.326, 5.433, 16.743], [6.003, 8.78, 14.952], [6.421, 2.278, 13.099], [7.404, 9.476, 13.968], [8.854, 8.426, 13.551], [2.078, 1.403, 13.134], [9.462, 2.2, 15.217], [3.458, 0.657, 18.193], [4.048, 4.257, 15.036], [5.876, 1.324, 17.054], [1.111, 6.636, 17.657], [2.828, 2.734, 14.084]]}, "structure_after_r2SCAN": {"cell_angstrom": [10.5, 10.5, 29.0], "elements": "O O O O O Si Si O Si Si Si O Si Si O O O Si O Si Si O O Si Si Si O O O O O Si O O O O O O O O Si O O O Si O O O O O O O O Si O O O Si Si O Si Si Si O Si O Si O O O O O Hf O O O Hf O Hf O O O O O O O Hf O O O Hf Hf O O O O Hf O O O O O O Hf Hf O Hf O Hf O O Hf O O Hf Hf O O Hf O Hf O Hf O Hf O Hf O O Hf O Hf O O Hf O O O O O O O Hf Hf O O Yb Ti Yb O O O O O O Ti O Ti Ti O O O O O O Ti Ti", "tags": "10101100000011110010110100110001001100111010000101011100101101001011011021122222121211221221222121211111111222211122211221121112221212122121121111111111111111111111111", "positions_angstrom": [[10.232, 7.696, 11.141], [6.463, 9.793, 5.291], [2.771, 4.148, 12.779], [7.145, 3.904, 5.672], [4.946, 5.278, 11.861], [9.333, 0.758, 9.036], [5.062, 9.721, 6.129], [4.737, 3.018, 6.215], [2.286, 0.317, 6.209], [1.471, 7.931, 7.478], [6.609, 5.971, 8.564], [3.157, 4.156, 7.945], [8.754, 4.377, 12.023], [9.894, 7.167, 12.644], [1.275, 8.251, 9.098], [8.504, 7.095, 17.412], [5.326, 6.929, 8.19], [5.747, 4.28, 6.407], [8.903, 5.9, 12.478], [3.699, 2.698, 7.405], [0.476, 8.9, 10.373], [4.421, 3.013, 11.058], [3.79, 0.089, 5.573], [3.676, 4.38, 11.478], [8.681, 3.822, 6.24], [6.807, 9.943, 8.559], [9.858, 9.948, 9.806], [2.991, 9.419, 13.558], [4.597, 8.189, 6.02], [6.177, 4.528, 7.958], [0.676, 4.201, 8.584], [3.848, 1.864, 10.082], [8.748, 3.639, 7.86], [8.982, 10.395, 5.352], [7.257, 3.888, 12.548], [6.684, 6.197, 10.163], [1.889, 9.407, 6.921], [8.011, 6.479, 7.844], [9.85, 2.107, 9.756], [7.709, 0.772, 8.905], [2.14, 3.957, 9.198], [4.516, 2.015, 8.624], [9.846, 3.443, 12.808], [9.978, 0.842, 7.568], [9.97, 1.032, 5.952], [5.452, 10.163, 7.668], [8.366, 7.775, 5.529], [2.305, 2.418, 9.825], [2.732, 6.909, 7.226], [1.328, 9.726, 11.516], [0.962, 0.732, 5.345], [4.261, 0.428, 10.722], [0.5, 9.946, 14.144], [1.672, 10.192, 13.047], [9.45, 2.54, 5.593], [2.49, 1.681, 7.082], [4.52, 7.752, 11.304], [7.912, 9.303, 5.87], [5.792, -0.021, 11.142], [6.385, 9.436, 10.024], [9.066, 6.73, 6.584], [5.702, 6.664, 11.368], [4.341, 6.862, 6.88], [4.889, 5.607, 5.975], [10.159, 3.446, 14.421], [9.337, 5.275, 5.902], [9.713, 3.608, 9.158], [6.438, 7.04, 12.774], [0.046, 7.358, 6.914], [2.684, 4.978, 10.339], [9.052, 4.388, 10.414], [7.828, 9.237, 7.504], [10.065, 9.126, 21.873], [4.1, 6.618, 14.092], [7.879, 3.732, 17.495], [0.678, 0.376, 21.594], [7.396, 7.376, 22.964], [6.245, 2.126, 23.403], [4.806, 2.124, 21.884], [3.437, 9.118, 23.346], [2.46, 5.774, 16.495], [0.993, 5.627, 23.409], [10.337, 4.963, 17.417], [6.246, 5.63, 23.403], [4.586, 5.527, 19.751], [4.891, 2.345, 19.792], [7.397, 3.877, 22.969], [3.436, 5.621, 23.357], [9.314, 4.722, 15.028], [0.678, 3.874, 21.597], [10.062, 2.126, 21.876], [10.4, 9.516, 15.957], [3.4, 0.375, 21.398], [5.926, 3.874, 21.588], [3.437, 2.117, 23.362], [10.016, 2.11, 19.686], [10.064, 5.626, 21.872], [5.063, 3.768, 17.782], [0.993, 2.124, 23.413], [5.244, 7.546, 17.639], [9.283, 0.526, 17.249], [7.517, 0.718, 13.922], [2.28, 7.69, 18.527], [8.896, 0.385, 19.188], [5.078, 2.73, 16.054], [6.981, 6.094, 15.785], [4.562, 8.338, 13.312], [5.927, 7.372, 21.578], [4.808, 5.622, 21.883], [3.403, 7.362, 21.398], [8.684, 2.13, 23.341], [8.602, 7.084, 19.398], [1.912, 5.062, 19.161], [9.578, 9.036, 19.701], [2.145, 7.372, 22.983], [2.144, 3.871, 22.989], [8.653, 3.876, 21.384], [8.256, 9.545, 15.604], [6.822, 8.049, 16.687], [8.653, 0.38, 21.384], [7.394, 0.377, 22.967], [9.97, 5.726, 19.79], [4.046, 7.46, 19.197], [8.684, 9.127, 23.334], [6.707, 3.711, 19.125], [7.166, 9.536, 18.38], [10.799, 3.928, 19.024], [3.401, 3.864, 21.405], [0.994, 9.124, 23.41], [4.81, 9.123, 21.875], [1.992, 2.663, 18.438], [2.146, 0.372, 22.985], [4.844, 9.186, 19.798], [0.681, 7.377, 21.589], [5.665, 0.368, 18.887], [6.246, 9.126, 23.397], [8.685, 5.63, 23.336], [4.797, 2.001, 13.593], [8.655, 7.374, 21.382], [1.304, -0.098, 16.983], [7.282, 1.669, 19.313], [5.924, 0.376, 21.582], [3.518, 3.87, 19.258], [7.967, 1.263, 15.862], [6.794, 2.953, 15.016], [0.713, 6.78, 13.457], [5.89, 5.342, 14.104], [2.453, 1.169, 17.354], [2.235, 5.675, 14.417], [6.64, 1.327, 11.43], [5.968, 9.686, 12.549], [3.213, 1.868, 15.777], [1.269, 3.603, 14.682], [7.28, 5.58, 19.448], [0.416, 7.713, 16.43], [8.52, 5.226, 16.579], [6.026, 8.635, 14.871], [6.519, 2.166, 13.084], [7.462, 9.284, 13.817], [8.904, 8.329, 13.311], [2.057, 1.304, 13.106], [9.612, 2.13, 15.155], [3.912, 0.465, 18.013], [4.212, 4.116, 14.913], [6.178, 1.147, 16.881], [1.306, 6.492, 17.536], [2.899, 2.638, 13.986]]}, "run_times": ["melt and quench of 2 cells with the learned potential PET-MAD, 64 runs (167 atoms): 2,597 to 5,814 s each on 4 vCPUs (AMD EPYC, Intel Xeon).", "r²SCAN relaxation in VASP, 128 runs (167 atoms): 1,083 to 16,173 s each on 16 vCPUs (AMD EPYC, Intel Xeon).", "HSE06 single point in VASP, 4 runs (167 atoms): 1,856 to 2,210 s each on 16 vCPUs (AMD EPYC, Intel Xeon)."]}